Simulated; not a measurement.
{"step": "H2O* → OH* + H*", "covered_by": "Cl*, 8 in the cell, or 7.8 a nm²", "face": "Ir(111)", "about": "Part of a network of reactions for the thermal atomic layer deposition of Ir on itself. The slab was cut from the crystal at rev-vdW-DF2's lattice (a = 3.859 Å), and is 11.1 Å thick, with its lowest 67% of atoms held. In rev-vdW-DF2's tests of this slab with Cl, CO and an adatom, a finer k-mesh than the energies' moved an energy of adsorption by up to 0.02 eV (1.0%), a wider cell (where the site was the same) by 0.05 eV (2.3%), and more held layers by 0.06 eV (2.9%), where the percentages are of those energies' mean size.", "method": "Plane-wave PAW DFT in our DFT code. rev-vdW-DF2 made the structures and vibrations, from starts that learned potentials proposed, and r²SCAN+rVV10, optB88-vdW and RPBE are single points on those structures. optB88-vdW is close kin to rev-vdW-DF2, so their agreement shows little. RPBE has no dispersion, so it binds large fragments too weakly, to the slab and to each other. A star marks what is adsorbed. Energies are electronic, with no zero-point energy unless they say so. PET-MAD ran with D3 dispersion. The slab is Ir96, with its lowest 64 atoms held, in a cell of 1.03 nm² by 27.5 Å, with a dipole correction. Its k-mesh is 2×2 shifted for structures and 3×3 shifted for energies, which are extrapolated from a Gaussian smearing of 0.2 eV. Each energy had a search for lower electronic states. rev-vdW-DF2's also tested for a magnet, and the other methods have spin only where it found one. In a bond or a structure the slab's atoms are marked (s) and the layer's (l), and z is from the slab's highest atom under the layer alone. Atoms count as bonded within 1.22 times the sum of their covalent radii plus 0.1 Å, and hollows of different stacking aren't told apart. Wavenumbers are with the slab held still, so by the reduced mass the stretch of a bond to one of its atoms is too low, by up to about half where that atom is much the lighter. The layer is held still too, so the stretch of a heavy atom's bond to one of its light atoms can be several times too low. The layer's copies are spectators, and whatever the equation names is added to them. Every structure has that same count, which stay whole on the slab but are arranged anew, and its energy is taken against the layer alone, as its own search arranged it, which needn't be the lowest way. What is added can squeeze the spectators into the rest of a small cell, which can cost more than on a wide face at this coverage. Only a metal atom that is added, bare or in a complex, may bond to spectators, and not if one of its ligands is their like. Any other bond to one counts as another species, and so as another step. Whether such a layer would form, or last at a process's temperature, isn't tested here. Each reactant and product is at its lowest found, in a cell of its own with the whole layer.", "the_layer_alone_in_rev-vdW-DF2": {"copies_by_their_bonds": {"Cl to 1 Ir": 4, "Cl to 3 Ir": 4}}, "search": "The learned potential PET-MAD began 18 scans and 40 guesses with the bonds half made, tried tops in 64 further arrangements of the spectators, and refined the lowest. DFT tried 3 of its lowest paths, and a lower one may exist. Moves between sites, of the spectators too, are taken to be faster than the step.", "known_errors": ["Against 15 barriers of small molecules on Ru, Rh, Ir and NiAl, derived from measurements (three are those of functionals that match molecular beams, one of them RPBE), the mean absolute error was 0.41 eV (46% of the mean size) in rev-vdW-DF2, 0.50 (55%) in r²SCAN+rVV10, 0.35 (39%) in optB88-vdW and 0.16 (18%) in RPBE. On average rev-vdW-DF2 put the 7 from the gas 0.56 eV (77%) too low, the 5 splittings on the surface 0.29 eV (31%) too low and the 3 recombinations 0.28 eV (22%) too high. In rev-vdW-DF2, 29 differences between them of over 0.2 eV (0.87 on average) were 58% off, and 86% had the right sign. So rev-vdW-DF2 missed our pass mark (0.2 eV and 25%, with differences under 50% off and 85% right in sign). RPBE met it. Trends between faces are barely tested. No measured case had a halogen, a precursor or a large ligand, or was on Mo or a silicide.", "That check is of clean faces. Among spectators only two values were checked, water's binding among O on Ru and CO's barrier to burning among O on Rh (with 0.44 of a layer, against the measured 0.5), and the mean absolute error was 0.18 eV (20% of the mean size) in rev-vdW-DF2, 0.33 (37%) in r²SCAN+rVV10, 0.18 (21%) in optB88-vdW and 0.27 (30%) in RPBE. These are too few for a pass.", "A lower arrangement may exist. A fragment that is no step's reactant has seldom had such a start.", "Of 161 random states and tops on covered faces, a search twice as long from another seed found one lower by over 0.1 eV for 29 (18%), by 1.12 eV at most, and only a higher one for 25. It found one for 1 of the 2 that had none.", "In 14 random cases with no spin in the narrower cells, VASP's r²SCAN+rVV10 gave the saddles' heights over their two ends within 0.008 eV of this program's on average (1.0% of their mean size), and 0.04 eV at worst."], "outcome": "The top is a saddle that was converged on DFT's forces, with a negative curvature along its mode. DFT relaxations from its two sides gave the structures before and after it. Those could stop at 0.05 eV/Å, so either may be a shelf and no true minimum.", "top_above_the_reactants_eV": {"covered": {"rev-vdW-DF2": 1.52, "r²SCAN+rVV10": 1.66, "optB88-vdW": 1.54, "RPBE": 1.62, "range": "0.14 eV, 9% of their mean size (0.14 eV without RPBE)"}, "clean": {"rev-vdW-DF2": 0.79, "r²SCAN+rVV10": 0.86, "optB88-vdW": 0.81, "RPBE": 0.87}}, "top_above_the_free_molecule_eV": {"covered": {"rev-vdW-DF2": 0.69, "r²SCAN+rVV10": 0.61, "optB88-vdW": 0.67, "RPBE": 1.42, "range": "0.81 eV, 96% of their mean size (0.08 eV without RPBE)", "signs": "agree"}, "clean": {"rev-vdW-DF2": 0.26, "r²SCAN+rVV10": 0.16, "optB88-vdW": 0.28, "RPBE": 0.79}}, "top_above_the_products_eV": {"covered": {"rev-vdW-DF2": 0.37, "r²SCAN+rVV10": 0.36, "optB88-vdW": 0.41, "RPBE": 0.41, "range": "0.05 eV, 13% of their mean size (0.05 eV without RPBE)"}, "clean": {"rev-vdW-DF2": 0.56, "r²SCAN+rVV10": 0.68, "optB88-vdW": 0.57, "RPBE": 0.49}}, "reaction_energy_eV": {"covered": {"rev-vdW-DF2": 1.16, "r²SCAN+rVV10": 1.29, "optB88-vdW": 1.12, "RPBE": 1.21, "range": "0.17 eV, 14% of their mean size (0.17 eV without RPBE)", "signs": "agree"}, "clean": {"rev-vdW-DF2": 0.23, "r²SCAN+rVV10": 0.18, "optB88-vdW": 0.23, "RPBE": 0.38}}, "rise_of_the_top_from_the_clean_face_eV": {"rev-vdW-DF2": 0.43, "r²SCAN+rVV10": 0.45, "optB88-vdW": 0.39, "RPBE": 0.63, "range": "0.24 eV, 51% of their mean size (0.06 eV without RPBE)", "signs": "agree"}, "rates": {"about": "By transition-state theory, at kT/h over the highest in free energy of the top and the two sides, with no tunnelling, diffusion or count of equivalent paths. Where two fragments meet, a constant is per site, and is to be multiplied by both coverages. The adsorbate's atoms vibrate harmonically on a rigid slab, with imaginary modes and those under 50 cm⁻¹ raised to that, which understates the entropy of what is loosely bound. They leave out the layer's own vibrations and the entropy of its arrangements.", "°C": [200, 300, 400], "forward": {"rev-vdW-DF2_zero_point_change_to_the_top_eV": -0.16, "rev-vdW-DF2_prefactor_over_the_top_at_300_°C_per_s": "8.9e+12", "log10_rate_constant_per_s": {"rev-vdW-DF2": [-1.6, 1.0, 2.8], "r²SCAN+rVV10": [-3.0, -0.2, 1.8], "optB88-vdW": [-1.7, 0.9, 2.7], "RPBE": [-2.6, 0.1, 2.1], "range": [1.4, 1.2, 1.0], "range_without_RPBE": [1.4, 1.2, 1.0]}}, "backward": {"rev-vdW-DF2_zero_point_change_to_the_top_eV": -0.05, "rev-vdW-DF2_prefactor_over_the_top_at_300_°C_per_s": "5.4e+12", "log10_rate_constant_per_s": {"rev-vdW-DF2": [9.3, 9.9, 10.4], "r²SCAN+rVV10": [9.4, 10.0, 10.4], "optB88-vdW": [8.8, 9.5, 10.0], "RPBE": [8.8, 9.5, 10.0], "range": [0.6, 0.5, 0.4], "range_without_RPBE": [0.6, 0.5, 0.4]}}, "from_the_gas": {"about": "Of an ideal gas that is trapped at every collision, and then either leaves or takes this step, on 15 sites a nm². It assumes a free way to where the path begins, which may be a ready hole in the layer, so the real chance may be orders of magnitude lower.", "collisions_per_site_and_s_at_10_Pa": [19000.0, 17000.0, 16000.0], "log10_chance_per_collision_if_the_way_in_is_free": {"rev-vdW-DF2": [-10.2, -9.0, -8.1], "r²SCAN+rVV10": [-9.4, -8.3, -7.5], "optB88-vdW": [-9.9, -8.8, -7.9], "RPBE": [-17.9, -15.4, -13.5], "range": [8.5, 7.1, 6.0], "range_without_RPBE": [0.8, 0.7, 0.6]}}}, "in_rev-vdW-DF2": {"apart": {"H2O*": "O to 1 Ir", "H*": "H to 1 Ir", "OH*": "O to 1 Ir"}, "along_the_path": {"before": {"eV_against_the_top_on_the_structures_mesh": -1.43, "parting_O1–H3_Å": 1.0, "bonded": "O to 1 Ir"}, "top": {"eV_against_the_top_on_the_structures_mesh": 0.0, "parting_O1–H3_Å": 1.64, "bonded": "O to 1 Ir; H to 1 Ir"}, "after": {"eV_against_the_top_on_the_structures_mesh": 0.0, "parting_O1–H3_Å": 1.83, "bonded": "O to 1 Ir; H to 1 Ir"}}, "at_the_top": {"bonds_to_the_slab_Å": {"O1–Ir(s)": [2.01], "H3–Ir(s)": [1.66]}, "own_bonds_Å": {"O1–H2": 0.99}, "bader_charge_e": -0.2, "bader_charges_e": {"O1": -0.94, "H2": 0.56, "H3": 0.17}, "work_function_eV": {"the_layer_alone": 6.01, "with_it": 5.93}, "wavenumbers_cm-1": "171i 189 362 457 613 769 947 1380 3442", "to_the_nearest_spectators_Å": ["H2–Cl(l) 2.40", "H3–Cl(l) 2.61", "H2–Cl(l) 2.73"], "structure_Å": "O1 0.00 0.00 2.01; H2 -0.57 0.70 2.40; H3 -0.85 -1.28 1.43; Ir(s) -0.04 0.22 0.01; Ir(s) -1.41 -2.14 0.12; Cl(l) -1.61 2.87 2.32; Cl(l) -2.12 -3.48 2.02; Cl(l) -3.22 0.02 2.30"}}, "run_times": ["a search for a fragment's layers with the learned potential PET-MAD (112 atoms): 2,053 s on 16 vCPUs (AMD EPYC).", "anneals by molecular dynamics, and relaxations with a learned potential, and not DFT (104 atoms): 101 s on one shared H100.", "relaxations with a learned potential, and not DFT (104 atoms): 1 s on one shared H100.", "rev-vdW-DF2 relaxation of a slab in our DFT code, 5 runs (104 atoms): 65 to 279 s each on 16 vCPUs (AMD EPYC, Intel Xeon).", "rev-vdW-DF2 single point on a slab in our DFT code, with a search for lower electronic states, 3 runs (104 to 107 atoms): 75 to 1,695 s each on 16 vCPUs (AMD EPYC, Intel Xeon).", "a search for a fragment's poses with the learned potential PET-MAD (99 atoms): 118 s on 16 vCPUs (AMD EPYC).", "a search for a step's saddles with the learned potential PET-MAD, 2 runs (99 to 107 atoms): 721 to 2,383 s each on 16 vCPUs (AMD EPYC, Intel Xeon).", "a search for a fragment's poses among spectators with the learned potential PET-MAD (107 atoms): 455 s on 16 vCPUs (Intel Xeon).", "rev-vdW-DF2 search for a saddle and its ends in our DFT code, with the learned potential PET-MAD choosing the steps (107 atoms): 1,551 s on 16 vCPUs (AMD EPYC).", "r²SCAN+rVV10 single point on a slab in our DFT code, with a search for lower electronic states, 2 runs (104 to 107 atoms): 242 to 328 s each on 16 vCPUs (AMD EPYC).", "optB88-vdW single point on a slab in our DFT code, with a search for lower electronic states, 2 runs (104 to 107 atoms): 56 to 193 s each on 16 vCPUs (AMD EPYC, Intel Xeon).", "RPBE single point on a slab in our DFT code, with a search for lower electronic states, 2 runs (104 to 107 atoms): 60 to 74 s each on 16 vCPUs (AMD EPYC).", "rev-vdW-DF2 force constants of an adsorbate by finite differences in our DFT code (107 atoms): 395 s on 16 vCPUs (AMD EPYC)."]}